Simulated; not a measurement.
{"formula": "CsRbCa2As2", "space_group": "P4mm", "property": "relaxed structure and formation energy", "method": {"name": "r²SCAN+rVV10", "program": "dft"}, "notes": ["A learned potential took the relaxation's first steps, and DFT finished it. No distortion of lower symmetry was looked for, except any that an order of spins or orbitals brings, so the crystal may be unstable against one.", "The hull is built from a list of measured and predicted phases of these elements, in the same method. Most of those were relaxed by a learned potential and then loosely by DFT, which in a few left the potential's cell as it was.", "A label such as As1 counts that element's sites, in the structure's order.", "The formation energy is relative to bcc Cs, bcc Rb, fcc Ca and grey As.", "Our list of phases has no other structure of this formula, so none was compared.", "The gap in r²SCAN+rVV10 is typically 20 to 30% too narrow, by our tests."], "structure": {"cell": {"a": 5.133, "c": 8.06}, "sites": [["Cs", "1a", 0, 0, 0], ["Rb", "1b", 0.5, 0.5, 0.2537], ["Ca", "2c", 0.5, 0, 0.6255], ["As", "1a", 0, 0, 0.4443], ["As", "1b", 0.5, 0.5, 0.8082]], "relaxed_in": "r²SCAN+rVV10", "before_relaxation": {"source": "a calculated one from the Open Quantum Materials Database", "space_group": "P4mm", "cell": {"a": 5.188, "c": 8.17}, "sites": [["Cs", "1a", 0, 0, 0], ["Rb", "1b", 0.5, 0.5, 0.2546], ["Ca", "2c", 0.5, 0, 0.6265], ["As", "1a", 0, 0, 0.4456], ["As", "1b", 0.5, 0.5, 0.8084]]}}, "values": {"formation_energy_eV_per_atom": -1.058, "energy_above_hull_meV_per_atom": 4, "cohesive_energy_eV_per_atom": 3.09, "band_gap_eV": 1.79, "gap_is_direct": false, "least_direct_gap_eV": 2.05, "density_g_per_cm3": 3.51, "volume_Å3_per_atom": 35.39, "magnetic_order": "none", "dimensions_of_bonding": 3, "is_polar": true, "nearest_neighbours_Å": {"Ca–As": 2.95, "Cs–As": 3.58, "Rb–As": 3.59}, "neighbours": {"Cs": "5 As (1 at 3.58 and 4 at 3.95 Å) and 4 Ca at 3.96 Å [1 more As at 4.48 Å]", "Rb": "5 As (1 at 3.59 and 4 at 3.94 Å) and 4 Ca at 3.95 Å [1 more As at 4.47 Å]", "Ca": "4 As (2 at 2.95 and 2 at 2.96 Å) [CaAs₄ tetrahedron, angles 104 to 121°]", "As1": "4 Ca at 2.95 Å, 1 Cs at 3.58 Å and 4 Rb at 3.94 Å", "As2": "4 Ca at 2.96 Å, 1 Rb at 3.59 Å and 4 Cs at 3.95 Å"}, "shortest_distances_of_other_pairs_Å": {"Ca–Ca": 3.63}, "lowest_mixture_of_other_formulas": [{"formula": "CsCaAs", "space_group": "P4/nmm", "share_of_atoms": 0.5, "formation_energy_eV_per_atom": -1.081, "structure_is_by_analogy": true}, {"formula": "RbCaAs", "space_group": "P4/nmm", "share_of_atoms": 0.5, "formation_energy_eV_per_atom": -1.045, "structure_is_from": "the Materials Project"}], "energy_above_that_mixture_meV_per_atom": 4}, "notes_on_the_results": {"notes": ["Through its 4 As, Ca shares edges with 4 Ca, and corners with 4 Ca (Ca–As–Ca 120 to 121°). That count leaves out Cs and Rb.", "No moments survive from a start with parallel spins.", "The band gap is indirect, from M to Γ. The least direct gap lies at Γ."], "on_the_method": {"known_error": "On compounds with a large volume per atom in our tests, it missed measured formation enthalpies by 0.06 eV per atom and volumes by 1.7% on average. Its competing phases and elements may have used any of our builds. Put on one zero, their energies agreed within 0.13 meV per atom in nine of ten, but about one magnetic run in fifty ended in another state."}}, "run_times": {"relaxation_and_ground_state": ["The learned potential PET-MAD, first guess at the structure, which DFT may not use (6 atoms): 8 s on 4 vCPUs (AMD EPYC).", "r²SCAN+rVV10 single point (6 atoms, 75 k-points, spin-polarised): 9 s on 4 vCPUs (AMD EPYC).", "r²SCAN+rVV10 relaxation, 2 runs (6 atoms): 11 s (192 k-points, 3 steps) and 17 s (75 k-points, 6 steps) on 4 vCPUs (AMD EPYC).", "r²SCAN+rVV10 single point with band energies, 2 runs (6 atoms, 75 k-points): 6 s (bands at 6 k-points) and 8 s (bands at 39 k-points) on 4 vCPUs (AMD EPYC).", "Together these used 3.9 vCPU-minutes."]}}